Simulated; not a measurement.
{"formula": "CsK2FeH6", "space_group": "I4/mmm", "property": "relaxed structure and formation energy", "method": {"name": "r²SCAN", "program": "dft", "known_error": "On compounds other than oxides and halides in our tests, it missed measured formation enthalpies by 0.06 eV per atom and volumes by 1.6% on average. Its competing phases and elements may have used any of our builds. Put on one zero, their energies agreed within 0.13 meV per atom in nine of ten, but about one magnetic run in fifty ended in another state."}, "notes": ["A learned potential took the relaxation's first steps, and DFT finished it. No distortion of lower symmetry was looked for, except any that an order of spins or orbitals brings, so the crystal may be unstable against one.", "The hull is built from a list of measured and predicted phases of these elements, in the same method. Most of those were relaxed by a learned potential and then loosely by DFT, which in a few left the potential's cell as it was.", "In our tests the cohesive energies of 22 transition metals missed by 0.4 eV per atom on average, and a compound carries its elements' errors in proportion.", "The formation energy leaves out zero-point energy, which matters with so much hydrogen.", "A label such as H1 counts that element's sites, in the structure's order.", "Our list of phases has no other structure of this formula, so none was compared.", "Its gap is called direct or indirect in the zone of the magnetic cell, which is twice as large as the crystal's primitive cell and folds its bands.", "r²SCAN can choose the wrong magnetic order, or give one to a crystal that really has none.", "r²SCAN puts the magnetic metals Cr, Fe and Co too low in energy beside many of their compounds, so this crystal's energy above the hull may be too high."], "caution": "Some of these results are doubtful; see the notes after them.", "values": {"formation_energy_eV_per_atom": -0.171, "energy_above_hull_meV_per_atom": 33, "cohesive_energy_eV_per_atom": 2.28, "band_gap_eV": 1.16, "gap_is_direct": false, "least_direct_gap_eV": 1.19, "density_g_per_cm3": 2.97, "volume_Å3_per_atom": 15.24, "magnetic_order": "antiferromagnetic", "kind_of_order_is_decided_in_this_method": true, "net_moment_μB_per_formula_unit": 0.0, "dimensions_of_bonding": 3, "is_polar": false, "nearest_neighbours_Å": {"Fe–H": 1.6, "K–H": 2.64, "Cs–H": 3.0}, "neighbours": {"Cs": "10 H (2 at 3.00 and 8 at 3.14 Å)", "K": "8 H (4 at 2.64 and 4 at 2.95 Å)", "Fe": "6 H (4 at 1.60 and 2 at 1.62 Å) [FeH₆ octahedron]", "H1": "1 Fe at 1.62 Å, 4 K at 2.95 Å and 1 Cs at 3.00 Å", "H2": "1 Fe at 1.60 Å, 2 K at 2.64 Å and 2 Cs at 3.14 Å"}, "shortest_distances_of_other_pairs_Å": {"Cs–K": 3.69, "K–Fe": 3.69}, "lowest_mixture_of_other_formulas": [{"formula": "Cs2FeH8", "space_group": "Cm", "share_of_atoms": 0.55, "formation_energy_eV_per_atom": -0.158, "structure_is_from": "our own calculations"}, {"formula": "KH", "space_group": "Fm-3m", "share_of_atoms": 0.4, "formation_energy_eV_per_atom": -0.292, "structure_is_from": "the Materials Project"}, {"formula": "Fe", "share_of_atoms": 0.05}], "energy_above_that_mixture_meV_per_atom": 33}, "structure": {"cell": {"a": 5.739, "c": 9.253}, "sites": [["Cs", "2a", 0, 0, 0], ["K", "4d", 0, 0.5, 0.25], ["Fe", "2b", 0, 0, 0.5], ["H", "4e", 0, 0, 0.3244], ["H", "8j", 0.2218, 0.5, 0]], "relaxed_in": "r²SCAN", "before_relaxation": {"source": "a calculated one, made by putting other elements into a structure from the Materials Project or the Crystallography Open Database and relaxing it with the learned potential PET-OMat", "space_group": "I4/mmm", "cell": {"a": 5.846, "c": 9.271}, "sites": [["Cs", "2a", 0, 0, 0], ["K", "4d", 0, 0.5, 0.25], ["Fe", "2b", 0, 0, 0.5], ["H", "4e", 0, 0, 0.323], ["H", "8j", 0.2241, 0.5, 0]]}}, "notes_on_the_results": {"notes": ["The formation energy is relative to bcc Cs, bcc K, ferromagnetic bcc Fe and H₂ molecules.", "Without a U, the gap in r²SCAN of a compound with moments on an open d shell can be several times too narrow."]}, "run_times": {"relaxation_and_ground_state": ["r²SCAN single point, 7 runs (spin-polarised): from 14 s (10 atoms, 75 k-points) to 30 s (20 atoms, 100 k-points, light settings) on 4 vCPUs (Intel Xeon), summing to 2.5 min.", "r²SCAN single point, 3 runs (spin-polarised): from 16 s (20 atoms, 100 k-points, light settings) to 43 s (20 atoms, 128 k-points) on 16 vCPUs (Intel Xeon), summing to 76 s.", "r²SCAN relaxation, 2 runs (spin-polarised): 19 s (10 atoms, 245 k-points, 4 steps) and 31 s (20 atoms, 36 k-points, 5 steps) on 16 vCPUs (Intel Xeon).", "r²SCAN single point (10 atoms, 200 k-points, light settings): 8 s on 4 vCPUs (Intel Xeon).", "r²SCAN single point, 3 runs (20 atoms, 108 k-points, spin-polarised, light settings): 4 to 15 s each on 16 vCPUs, summing to 24 s.", "r²SCAN single point with band energies, 2 runs (20 atoms, 128 k-points, spin-polarised): 15 s (bands at 48 k-points) and 53 s (bands at 64 k-points) on 16 vCPUs.", "Together these used 69 vCPU-minutes."]}}